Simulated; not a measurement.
{"formula": "LiTiPdGa", "space_group": "F-43m", "property": "effective masses", "method": {"name": "r²SCAN without spin–orbit coupling or phonons, as the bare bands' conductivity masses, averaged over each edge's carriers at 300 K", "program": "The DFT code and BoltzTraP2 26.3.1", "known_error": "In our tests against HSE06 with spin–orbit coupling, r²SCAN's mean masses were 8% off for the electrons of 12 semiconductors and 13% off for the holes of nine, which were mostly too light."}, "notes": ["The distance to the next band is the least at one k-point, among the states within 0.1 eV of the edge.", "Coordinates of k are in the reciprocal axes of the conventional cell.", "The remaining notes are on the crystal's structure and ground state.", "In an intermetallic compound, boride, carbide or silicide of a transition metal, the gap in r²SCAN can be too wide as well as too narrow."], "structure": {"cell": {"a": 6.092}, "sites": [["Li", "4a", 0, 0, 0], ["Ti", "4c", 0.25, 0.25, 0.25], ["Pd", "4b", 0.5, 0.5, 0.5], ["Ga", "4d", 0.75, 0.75, 0.75]], "relaxed_in": "r²SCAN", "starting_structure": "a calculated one from the Open Quantum Materials Database"}, "values": {"electron_mass_mₑ": 2.3, "electron_density_of_states_mass_mₑ": 5.0, "effective_density_of_conduction_states_at_300_K_per_cm3": 2.8e+20, "conduction_bottom_at": "X", "distance_to_the_next_conduction_band_eV": 0.26, "hole_mass_mₑ": 1.1, "hole_density_of_states_mass_mₑ": 5.9, "effective_density_of_valence_states_at_300_K_per_cm3": 3.6e+20, "valence_top_at": "near k = (0.3, 0.3, 0)", "distance_to_the_next_valence_band_eV": 0.18}, "ground_state": {"method": "r²SCAN", "program": "dft", "energy_above_hull_meV_per_atom": 0, "magnetic_order": "none"}, "run_times": {"this_property": ["r²SCAN single point with band energies, 7 runs (4 atoms, 7×7×7 k-mesh): from 6 s (bands at 59 k-points) to 25 s (bands at 320 k-points) on 4 vCPUs (Intel Xeon), summing to 1.7 min.", "BoltzTraP2, band interpolation and Boltzmann transport (4 atoms, 5 bands, 542 irreducible k-points): 39 s on 4 vCPUs (Intel Xeon).", "Together these used 9.5 vCPU-minutes."]}}